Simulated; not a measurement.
{"fragment": "CO2", "formula": "CO2", "covered_by": "O*, 12 in the cell, or 11.8 a nm²", "face": "Ru(0001)", "about": "Part of a network of reactions for the thermal atomic layer deposition of Ru on itself. The slab was cut from the crystal at rev-vdW-DF2's lattice (a = 2.711, c = 4.276 Å), and is 6.4 Å thick, with its lowest 50% of atoms held. In rev-vdW-DF2's tests of this slab with Cl, CO and an adatom, a finer k-mesh than the energies' moved an energy of adsorption by up to 0.01 eV (0.5%), a wider cell (where the site was the same) by 0.01 eV (0.6%), and more held layers by 0.07 eV (3.3%), where the percentages are of those energies' mean size.", "method": "Plane-wave PAW DFT in our DFT code. rev-vdW-DF2 made the structures and vibrations, from starts that learned potentials proposed, and r²SCAN+rVV10, optB88-vdW and RPBE are single points on those structures. optB88-vdW is close kin to rev-vdW-DF2, so their agreement shows little. RPBE has no dispersion, so it binds large fragments too weakly, to the slab and to each other. A star marks what is adsorbed. Energies are electronic, with no zero-point energy unless they say so. PET-MAD ran with D3 dispersion. The slab is Ru64, with its lowest 32 atoms held, in a cell of 1.02 nm² by 25 Å, with a dipole correction. Its k-mesh is 2×2 shifted for structures and 3×3 shifted for energies, which are extrapolated from a Gaussian smearing of 0.2 eV. Each energy had a search for lower electronic states. rev-vdW-DF2's also tested for a magnet, and the other methods have spin only where it found one. In a bond or a structure the slab's atoms are marked (s) and the layer's (l), and z is from the slab's highest atom under the layer alone. Atoms count as bonded within 1.22 times the sum of their covalent radii plus 0.1 Å, and hollows of different stacking aren't told apart. Wavenumbers are with the slab held still, so by the reduced mass the stretch of a bond to one of its atoms is too low, by up to about half where that atom is much the lighter. The layer is held still too, so the stretch of a heavy atom's bond to one of its light atoms can be several times too low. The layer's copies are spectators, and whatever the equation names is added to them. Every structure has that same count, which stay whole on the slab but are arranged anew, and its energy is taken against the layer alone, as its own search arranged it, which needn't be the lowest way. What is added can squeeze the spectators into the rest of a small cell, which can cost more than on a wide face at this coverage. Only a metal atom that is added, bare or in a complex, may bond to spectators, and not if one of its ligands is their like. Any other bond to one counts as another species, and so as another step. Whether such a layer would form, or last at a process's temperature, isn't tested here.", "the_layer_alone_in_rev-vdW-DF2": {"copies_by_their_bonds": {"O to 3 Ru": 12}}, "known_errors": ["Against 9 binding energies of H, O and small molecules on Ru, Rh and Ir, derived from measurements, the mean absolute error was 0.33 eV (29% of the mean size) in rev-vdW-DF2, 0.49 (43%) in r²SCAN+rVV10, 0.33 (29%) in optB88-vdW and 0.29 (25%) in RPBE. In rev-vdW-DF2, all of them were too strong. RPBE's error is mostly that of NH₃ and two alkanes, which it binds too weakly or not at all. In rev-vdW-DF2, 7 differences between them of over 0.2 eV (0.61 on average) were 25% off, and 100% had the right sign. So rev-vdW-DF2 missed our pass mark (0.2 eV and 25%, with differences under 50% off and 85% right in sign). Trends between faces are barely tested. No measured case had a halogen, a precursor or a large ligand, or was on Mo or a compound.", "That check is of clean faces. Among spectators only two values were checked, water's binding among O on Ru and CO's barrier to burning among O on Rh (with 0.44 of a layer, against the measured 0.5), and the mean absolute error was 0.18 eV (20% of the mean size) in rev-vdW-DF2, 0.33 (37%) in r²SCAN+rVV10, 0.18 (21%) in optB88-vdW and 0.27 (30%) in RPBE. These are too few for a pass.", "A lower arrangement may exist. A fragment that is no step's reactant has seldom had such a start.", "Of 161 random states and tops on covered faces, a search twice as long from another seed found one lower by over 0.1 eV for 29 (18%), by 1.12 eV at most, and only a higher one for 25. It found one for 1 of the 2 that had none.", "In 14 random cases with no spin in the narrower cells, VASP's r²SCAN+rVV10 gave the saddles' heights over their two ends within 0.008 eV of this program's on average (1.0% of their mean size), and 0.04 eV at worst."], "search": "The learned potential PET-MAD relaxed 56 starts, and then 32 changes to the lowest. Another learned potential relaxed the lowest again. DFT relaxed 4 of the proposed structures.", "reaction": "CO2(g) → CO2*", "its_energy_eV": {"covered": {"rev-vdW-DF2": -0.21, "r²SCAN+rVV10": -0.29, "optB88-vdW": -0.29, "RPBE": 0.09, "range": "0.38 eV, 173% of their mean size (0.08 eV without RPBE)", "signs": "differ, but only by RPBE's"}, "clean": {"rev-vdW-DF2": -0.5, "r²SCAN+rVV10": -0.74, "optB88-vdW": -0.45, "RPBE": 0.37}}, "rise_from_the_clean_face_eV": {"rev-vdW-DF2": 0.29, "r²SCAN+rVV10": 0.45, "optB88-vdW": 0.16, "RPBE": -0.27, "range": "0.72 eV, 246% of their mean size (0.29 eV without RPBE)", "signs": "differ, but only by RPBE's"}, "in_rev-vdW-DF2": {"bonded": "it lies clear of the slab", "bonded_on_the_clean_face": "O to 1 Ru (×2); C to 3 Ru", "bonds_to_the_slab_Å": "none, and the nearest contact is 3.53 Å", "own_bonds_Å": {"O1–C2": 1.17, "C2–O3": 1.17}, "bader_charge_e": -0.01, "bader_charges_e": {"O1": -1.08, "C2": 2.17, "O3": -1.1}, "work_function_eV": {"the_layer_alone": 6.48, "with_it": 6.44}, "wavenumbers_cm-1": "23 25 54 55 76 632 634 1317 2338", "to_the_nearest_spectators_Å": ["C2–O(l) 3.03", "C2–O(l) 3.03", "O3–O(l) 3.37"], "structure_Å": "O1 0.00 0.00 4.22; C2 0.00 1.05 3.71; O3 0.00 2.10 3.20; O(l) -1.38 0.02 1.20; O(l) 1.35 0.02 1.20; O(l) 2.70 2.35 1.19"}, "notes": ["CO2* is bound differently on the clean face (O to 1 Ru (×2); C to 3 Ru), so the two faces' values are of unlike states."], "run_times": ["a search for a fragment's layers with the learned potential PET-MAD (82 atoms): 707 s on 16 vCPUs (AMD EPYC).", "anneals by molecular dynamics, and relaxations with a learned potential, and not DFT (76 atoms): 113 s on one shared H100.", "relaxations with a learned potential, and not DFT, 2 runs (76 to 79 atoms): 1 to 2 s each on one shared H100.", "rev-vdW-DF2 relaxation of a slab in our DFT code, 8 runs (76 to 79 atoms): 34 to 282 s each on 16 vCPUs (AMD EPYC, Intel Xeon).", "rev-vdW-DF2 single point on a slab in our DFT code, with a search for lower electronic states, 4 runs (76 to 79 atoms): 18 to 421 s each on 16 vCPUs (AMD EPYC).", "a search for a fragment's poses with the learned potential PET-MAD (67 atoms): 136 s on 16 vCPUs (AMD EPYC).", "a search for a fragment's poses among spectators with the learned potential PET-MAD (79 atoms): 212 s on 16 vCPUs (AMD EPYC).", "r²SCAN+rVV10 single point on a slab in our DFT code, with a search for lower electronic states, 2 runs (76 to 79 atoms): 155 to 170 s each on 16 vCPUs (AMD EPYC).", "optB88-vdW single point on a slab in our DFT code, with a search for lower electronic states, 2 runs (76 to 79 atoms): 57 to 270 s each on 16 vCPUs (AMD EPYC, Intel Xeon).", "RPBE single point on a slab in our DFT code, with a search for lower electronic states, 2 runs (76 to 79 atoms): 37 to 46 s each on 16 vCPUs (AMD EPYC).", "rev-vdW-DF2 force constants of an adsorbate by finite differences in our DFT code (79 atoms): 424 s on 16 vCPUs (AMD EPYC)."]}